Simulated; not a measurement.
{"formula": "Ca2NiRh4Sb3", "space_group": "P-4m2", "property": "magnetic moments under pressure", "method": {"name": "r²SCAN, from cells of slightly less and more volume with the shape and atoms relaxed, at 0 K", "program": "dft", "known_error": "In our tests of r²SCAN on three strongly magnetic metals, the net moment's fall with pressure was within 12% of the measured one in two of them, but three times too small in YFe₂, and in 29 crystals whose d ln m/d ln V was 1 or more, another meta-GGA found no magnetic order in half, and typically differed by a factor of two in the rest."}, "notes": ["The values leave out spin–orbit coupling.", "The remaining notes are on the crystal's structure and ground state.", "r²SCAN can give a metal moments that are too large, or that the real one lacks, and can choose the wrong order."], "structure": {"cell": {"a": 4.285, "c": 10.811}, "sites": [["Ca", "2g", 0, 0.5, 0.2378], ["Ni", "1a", 0, 0, 0], ["Rh", "1c", 0.5, 0.5, 0.5], ["Rh", "1d", 0, 0, 0.5], ["Rh", "2g", 0, 0.5, 0.8733], ["Sb", "1b", 0.5, 0.5, 0], ["Sb", "2g", 0, 0.5, 0.6376]], "relaxed_in": "r²SCAN", "starting_structure": "a calculated one from the Alexandria database"}, "values": {"log_moment_slope_with_log_volume": 2.14, "hydrostatic_bulk_modulus_GPa": 113}, "ground_state": {"method": "r²SCAN", "program": "dft", "energy_above_hull_meV_per_atom": 62, "magnetic_order": "ferromagnetic"}, "notes_on_the_results": {"notes": ["With 2% less and more volume (steps of 0.02 in ln V), and the shape and atoms relaxed, in the same magnetic order, the pressure changes by +2.35 and −2.16 GPa, which is a bulk modulus of 113 GPa. Each 1% of volume changes a by 0.48% and c by 0.04%.", "The integral of the spin density's size, which is 0.15 μB per atom, changes by −4.71% when squeezed and by +3.87% when stretched, so d ln m/d ln V is 2.14. The net moment changes by −0.045 and +0.025 μB per formula unit."]}, "run_times": {"this_property": ["r²SCAN relaxation in a fixed cell, 7 runs (10 atoms, 432 k-points, spin-polarised): from 36 s (1 step) to 85 s (4 steps) on 16 vCPUs (Intel Xeon), summing to 6.2 min."]}}